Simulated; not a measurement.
{"material": "amorphous SiO₂/largely crystalline HfO₂ with an oxide layer of 75% Ga and 25% Ti", "family": "dipole layers between amorphous silica and largely crystalline hafnia", "design": {"dopant": "Ga", "codopant": "Ti", "share": 25}, "added_cations_1e14_per_cm2": {"Ga": 5.44, "Ti": 1.81}, "method": "Learned potentials made this structure. NEP89 quenched the two films, and PET-MAD relaxed them, and then, with every mass set to 25 u, melted the middle of the stack at 5000 K, held it at 3200 K for 4.5 ps, cooled it to 1400 K in 9 ps and then to 100 K, and relaxed it. r²SCAN in our DFT code at 500 eV (PAW, Γ point, dipole correction) then relaxed it for up to 12 steps, towards 0.12 eV/Å. Atoms tagged 0 stayed where the potentials put them, and those tagged 2 moved as one body. The undoped stacks' and crystalline oxides' values were calculated beforehand in our DFT code, with the same PAW files. A threshold shift is the vacuum step of a blank, which is the same stack with a layer of HfO₂, less this stack's.", "check_against_measurements": {"summary": "This method missed its check against measured shifts twice. At first, against the stack with no layer, only three of La, Al, Y, Mg and Sc had the right sign, where four were asked. The blank was brought in after that, and Ti, Ta, Sr and three lanthanides were tried, the last with Y standing in for them in the melt. Differences between layers were then 0.32 V off (root mean square), where 0.25 was allowed and predicting no change gives 0.44. Against the blank, ten of the 11 shifts were too negative, and two of the three measured as positive weren't reproduced. The most negative shift was about twice the largest reported for it, and for the four new elements with negative measured shifts, differences were no better than predicting none. So the check supports a large change's direction, and not its size. Most measured doses are unknown, and two values are inferred from abstracts. The other elements, and the gap, thickness and energy, are unchecked.", "properties": {"threshold shift": {"bar": "missed, with differences between layers 0.32 V off, where 0.25 was allowed and predicting no change gives 0.44, and two of three measured positive shifts not reproduced", "least_change_taken_as_resolved": "0.75 V"}}}, "limits": "There is no silicon channel, gate metal or fixed charge, and the layer was put at the interface by hand. The potentials have no explicit long-range electrostatics. PET-MAD's energies favour large dipoles more than r²SCAN's do, so it probably exaggerates differences between layers. The slab's free faces can set its gap. The melt's height is fixed by an assumed volume for each oxide, which the added thickness mostly repeats.", "zero_of_the_shifts": "The blank only adds HfO₂ to HfO₂, which should shift nothing, yet its vacuum step lies 0.26 ± 0.05 V from that of the stack with no layer, for an unknown cause. So the zero of these shifts is unsure by about that much, and those from the blank were mostly more negative than the measured ones.", "cells": 128, "threshold_shift_V": {"mean": 0.077, "standard_error": 0.066}, "added_thickness_angstrom": {"mean": 2.183, "standard_error": 0.019}, "slab_gap_r2SCAN_plus_HSE06_opening_eV": {"mean": 4.525, "standard_error": 0.055}, "energy_per_cation_from_crystalline_oxide_eV": {"mean": 0.301, "standard_error": 0.032}, "single_cells_shifts_V": [0.07, -0.94, 1.45, -1.49, -0.35, 0.92, 0.14, -1.45, 0.48, -0.0, -1.09, -1.47, 0.69, 0.82, -0.27, 0.98, 0.09, 0.25, -0.29, 0.2, -0.55, -0.98, 0.1, -1.18, -0.16, -0.53, -0.58, -0.25, -0.86, 1.26, 0.69, -0.96, 0.84, 0.76, 0.83, -2.04, -0.8, -0.77, -0.14, 1.06, 1.38, 0.41, -1.44, 0.1, 1.62, 0.71, 0.78, 1.42, -0.21, -0.01, 1.44, 0.29, 0.12, 0.54, 1.02, 0.11, -0.84, 0.36, 0.73, 0.31, 0.64, -0.36, -0.32, 0.51, -0.36, 0.35, 0.13, -0.57, 0.35, -0.86, -0.35, 0.46, 1.57, 0.08, -0.3, -0.22, 0.13, 0.52, -0.34, 0.2, -1.37, 0.22, -0.05, -0.22, -0.96, 0.11, 1.54, -0.39, 0.06, 0.57, 1.46, 0.66, 1.46, 0.46, 0.02, 0.09, -0.24, -0.76, -0.41, -0.28, -0.83, -0.2, -0.46, 0.08, 0.92, -0.62, 0.53, 0.52, -0.38, 0.07, -0.11, 0.5, -1.29, -0.17, 0.4, -0.5, 0.48, 0.27, 0.39, 0.5, 0.65, 0.88, 0.92, 0.89, -0.73, 0.79, -0.12, -0.01], "report": "Means over 128 cells, each ± its standard error. Learned potentials melted, quenched and relaxed them, and r²SCAN relaxed their middles further.\nThreshold shift from the blank: +0.08 ± 0.07 V. Single cells scatter by 0.75 V, with quartiles of −0.36, +0.09 and +0.55 V.\nThat is a dipole of +0.03 ± 0.02 D for each added cation, counted positive where the hafnia's side is positive.\nFrom the stack with no layer, the shift would be +0.34 ± 0.07 V. The check against measurements didn't settle which zero is better.\nFormal ionic charges on the same atoms, with no electronic screening, would give −0.31 ± 0.30 V from the blank.\nIn 4 of the cells, HSE06 at fixed atoms moves the shift by −0.03 ± 0.03 V. That isn't included.\nNo measured shift was compared for Ga.\nMeasured with Ti alone, in other stacks: about +0.25 V for 1 nm of its oxide (Maeng et al., Applied Physics Letters 96, 082905, 2010).\nGa: effective coordination number 4.1, with Ga–O bonds of 1.87 Å. Of its oxygens, 37% also bind Si and 59% Hf. Its depths have a standard deviation of 2.0 Å.\nTi: effective coordination number 4.2, with Ti–O bonds of 1.86 Å. Of its oxygens, 29% also bind Si and 56% Hf. Its depths have a standard deviation of 1.7 Å.\nAgainst the stack with no layer, Si–O–Si bridges change by −2.0 ± 0.2 a cell, and oxygens on just one Si by +4.2 ± 0.4. Against the blank, whose HfO₂ itself opens about two bridges, they change by −0.0 ± 0.2 and +0.1 ± 0.4.\nThickness added to the stack with no layer: +2.18 ± 0.02 Å. The melt was held 2.11 Å taller, by an assumed 29.1 Å³ for each added cation with its oxygen, so this thickness mostly repeats an input.\nGap of the whole slab: 4.53 ± 0.05 eV, against 5.09 in the blank. It is r²SCAN's mean of 3.27 eV, plus the 1.25 eV that HSE06 adds in 4 of the cells.\nIn r²SCAN the highest filled state lies 95% on O, with 31% in the two unmelted outer layers. In r²SCAN the lowest empty state lies 67% on Ti, 23% on O, 6% on Hf, with 4% in the two unmelted outer layers. A state's shares are as our DFT code divides it among the atoms, and another division would give other shares.\nEnergy to take in a cation from Ga₂O₃ (space group 12, relaxed in r²SCAN in VASP) and TiO₂ (space group 136, relaxed in r²SCAN in VASP): +0.30 ± 0.03 eV. It includes what the fast quench leaves in the glass.\nr²SCAN's root mean square force on the melted atoms was 0.17 eV/Å before it relaxed them. The largest force left in a cell has a median of 0.10 eV/Å, and is at most 1.28.", "run_times": ["melt and quench of 2 cells with the learned potential PET-MAD, 64 runs (165 atoms): 2,139 to 5,651 s each on 4 vCPUs (AMD EPYC, Intel Xeon).", "r²SCAN relaxation in our DFT code, 128 runs (165 atoms): 107 to 778 s each on 16 vCPUs (AMD EPYC, Intel Xeon).", "HSE06 single point in our DFT code, 4 runs (165 atoms): 545 to 797 s each on 16 vCPUs (AMD EPYC)."]}